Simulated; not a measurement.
{"material": "amorphous Si₅₂Al₄₈ oxynitride with 16% N", "nominal_atomic_percent": {"Al": 18.25, "N": 9.92, "O": 52.06, "Si": 19.77}, "how_its_cells_were_made": "The learned potential PET-MAD-S 1.6 cooled 6 melts of about 101 atoms (starting temperature 4100 to 4300 K) at 90 to 95 K/ps, with its pressure corrected to DFT's, to 45% of their starting temperature, and then to 300 K in a few ps. VASP, in r²SCAN+rVV10 without spin, then relaxed each glass's atoms and volume at 0 K. Springs kept the hot anions from pairing. So fast a quench leaves more disorder than a real glass has, and the composition may really crystallise or unmix.", "cell": "Number 3 of 6. One cell's values scatter about the glass's.", "atoms_in_the_cell": {"Al": 18, "N": 10, "O": 52, "Si": 20}, "structure": {"method": "A learned potential's quench, last relaxed in r²SCAN+rVV10 by our DFT code.", "cubic_cell_side_angstrom": 10.621, "positions_angstrom": {"Al": [[0.69, 6.99, 5.55], [4.14, 2.26, 4.49], [9.82, 0.54, 5.71], [6.85, 5.4, 4.29], [0.39, 8.6, 9.14], [8.8, 10.36, 2.73], [1.55, 4.08, 4.58], [5.87, 10.6, 9.41], [7.89, 1.78, 7.88], [4.68, 1.36, 1.54], [9.77, 3.42, 10.19], [4.24, 0.34, 6.78], [0.23, 5.62, 2.88], [7.34, 6.05, 9.79], [7.35, 6.52, 6.95], [5.82, 9.07, 6.12], [3.23, 8.8, 4.71], [6.84, 1.43, 5.13]], "N": [[7.07, 8.32, 7.13], [9.11, 5.02, 0.43], [5.69, 2.85, 5.2], [9.24, 9.04, 9.06], [6.63, 4.59, 0.07], [8.01, 8.78, 3.18], [8.55, 10.43, 0.88], [3.27, 0.84, 0.34], [3.96, 9.18, 6.52], [4.78, 3.24, 1.53]], "O": [[0.61, 1.15, 6.44], [5.63, 9.85, 1.91], [1.45, 8.48, 7.78], [2.24, 1.95, 8.4], [0.11, 6.63, 9.48], [3.55, 6.86, 8.01], [3.35, 8.84, 0.82], [3.48, 5.59, 2.16], [5.32, 7.31, 1.58], [5.31, 6.09, 3.97], [10.22, 8.04, 4.75], [2.36, 7.51, 5.7], [10.14, 0.2, 3.87], [4.37, 1.12, 3.25], [6.79, 5.01, 6.09], [1.31, 9.76, 10.01], [4.18, 5.21, 9.91], [5.49, 9.07, 10.03], [10.61, 2.43, 0.75], [7.45, 4.59, 2.88], [7.91, 6.71, 5.01], [10.37, 4.09, 8.69], [8.06, 2.59, 1.35], [3.25, 1.58, 6.01], [7.31, 0.12, 8.34], [0.32, 3.81, 3.17], [0.07, 6.09, 6.87], [4.52, 4.48, 7.27], [8.63, 2.05, 9.55], [5.88, 0.27, 6.11], [5.54, 8.96, 4.4], [1.58, 3.54, 6.18], [6.29, 1.12, 0.1], [7.59, 7.61, 10.59], [6.1, 6.18, 8.42], [9.95, 8.0, 0.75], [4.43, 0.58, 8.51], [8.39, 1.64, 6.09], [6.66, 2.95, 7.76], [4.5, 2.81, 9.59], [8.5, 5.95, 8.27], [0.87, 5.99, 1.34], [1.14, 5.75, 4.37], [2.18, 3.53, 1.38], [3.13, 3.62, 3.84], [2.06, 10.08, 4.48], [9.36, 6.43, 2.93], [7.25, 0.48, 3.63], [9.19, 9.84, 6.55], [1.28, 10.02, 1.92], [1.42, 1.66, 3.05], [3.42, 7.88, 3.31]], "Si": [[10.22, 6.39, 0.48], [4.4, 6.73, 2.82], [5.06, 3.98, 10.61], [8.88, 7.55, 3.98], [3.45, 1.61, 9.46], [2.28, 10.04, 0.6], [3.47, 4.01, 2.22], [1.16, 0.09, 3.35], [6.51, 9.56, 3.28], [10.13, 5.62, 8.26], [7.73, 4.26, 1.33], [2.85, 8.04, 7.19], [1.84, 2.09, 6.82], [7.93, 1.32, 0.33], [8.69, 8.81, 0.04], [0.91, 2.79, 1.99], [4.95, 8.71, 0.87], [5.85, 3.76, 6.61], [4.55, 5.67, 8.41], [8.24, 9.36, 7.75]]}}, "density": {"method": "The volume that VASP's r²SCAN+rVV10 gave after the learned potential's quench.", "known_error": "It was 4% from the measured density (root mean square) in 45 oxide glasses and dense films.", "g_per_cm3": 2.8}, "thermal_conductivity": {"method": "Calculated by the harmonic theory of Allen and Feldman, in r²SCAN+rVV10 without spin, by our plane-wave PAW DFT code. That relaxed the cell's atoms again at its volume, to 0.003 eV/Å, and found its force constants by perturbation theory, at 500 eV and Γ. They were interpolated to 4×4×4 wavevectors, with the long-ranged forces of the Born charges. A mode's diffusivity sums its couplings to the others by the heat flux, and we gave that sum's delta function a Gaussian's standard deviation of 1.6 meV, which is four spacings of the lower half of the modes. The modes have Bose–Einstein statistics, and the structure is frozen at every temperature. Anharmonicity, the long free paths of sound waves, any electrons' heat and a film's interfaces are left out.", "known_error": "It usually reads low, and it failed its check on films. For about 55 bulk oxide glasses at room temperature, it gave a median 0.8 of the measured value, and 0.65 to 1.1 for eight in ten. About a quarter of those were measured as diffusivities, which we multiplied by our own heat capacities. For 19 oxide and nitride films the median was 0.8 too, but that range was 0.5 to 1.6, and it predicted the changes between one laboratory's films no better than assuming none. In–Zn and In–Ga–Zn oxides read 0.45 to 0.75, and no oxide of Hf or Zr could be checked. Other temperatures are nearly unchecked, and the cold values can be much lower still, as Si₃N₄'s was at 100 K.", "at_300_k_w_per_m_k": 1.13, "along_x_y_and_z_at_300_k_w_per_m_k": [1.08, 1.1, 1.22], "by_temperature_w_per_m_k": {"100 K": 0.487, "150 K": 0.73, "200 K": 0.907, "250 K": 1.04, "300 K": 1.13, "400 K": 1.26, "500 K": 1.34, "600 K": 1.39}}, "dielectric_response": {"method": "Perturbation theory in r²SCAN+rVV10 by our DFT code, on a shifted 2×2×2 mesh, with the ions' part from the harmonic modes at Γ. One soft mode can dominate that part in a cell.", "known_error": "These weren't themselves checked against measurements. In 356 oxide cells both constants were a median 2% above those of a method in VASP, whose static constant erred by about 25% against measured oxides. That one was 1.6 to 1.8 times too high for five of nine films with much La or Zr, and only 0.4 to 0.6 of the four highest measured constants, those of Nb₂O₅, SrTa₂O₆, LaLuO₃ and a bismuth borate.", "electronic_dielectric_constant": 2.76, "static_dielectric_constant": 6.86, "mean_born_charges_e": {"Al": 2.73, "N": -2.09, "O": -1.77, "Si": 3.19}}, "run_times": ["r²SCAN+rVV10 relaxation, perturbation theory with a field and Allen–Feldman sums in our DFT code (100 atoms): 408 s on 16 vCPUs (AMD EPYC)."]}